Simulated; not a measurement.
{"formula": "SrNi(CN)4·5H2O", "space_group": "C2/m", "property": "effective masses", "method": {"name": "r²SCAN+rVV10 without spin–orbit coupling or phonons, as the bare bands' conductivity masses, averaged over each edge's carriers at 300 K", "program": "The DFT code and BoltzTraP2 26.3.1", "known_error": "We have no test on the edges of a gap that may lie between d levels, whose masses depend strongly on the functional."}, "notes": ["The layers lie in the ab plane.", "A carrier's mass is the harmonic mean over directions.", "The distance to the next band is the least at one k-point, among the states within 0.1 eV of the edge.", "Values are capped at 50 mₑ. A heavier mass is only rough, and the interpolation's noise can make it far too light.", "Coordinates of k are in the reciprocal axes of the conventional cell.", "The remaining notes are on the crystal's structure and ground state.", "The gap in r²SCAN+rVV10 is typically 20 to 30% too narrow, by our tests."], "caution": "Some of these results are doubtful; see the notes after them.", "structure": {"cell": {"a": 10.314, "b": 15.148, "c": 6.833, "beta": 97.12}, "sites": [["Sr", "4g", 0, 0.3716, 0], ["Ni", "2a", 0, 0, 0], ["Ni", "2c", 0, 0, 0.5], ["C", "4g", 0, 0.1208, 0], ["C", "4h", 0, 0.121, 0.5], ["C", "4i", 0.1733, 0, 0.9656], ["C", "4i", 0.173, 0, 0.4743], ["O", "4i", 0.4934, 0, 0.2515], ["O", "8j", 0.1533, 0.3193, 0.3156], ["O", "8j", 0.188, 0.3232, 0.802], ["N", "4g", 0, 0.1975, 0], ["N", "4h", 0, 0.1978, 0.5], ["N", "4i", 0.2845, 0, 0.9509], ["N", "4i", 0.2849, 0, 0.4654], ["H", "4i", 0.4165, 0, 0.3229], ["H", "4i", 0.4297, 0, 0.6495], ["H", "8j", 0.1024, 0.2789, 0.3889], ["H", "8j", 0.1901, 0.3619, 0.4125], ["H", "8j", 0.2157, 0.2641, 0.7692], ["H", "8j", 0.2307, 0.1465, 0.1574]], "relaxed_in": "r²SCAN+rVV10", "starting_structure": "a calculated one from the Open Quantum Materials Database"}, "values": {"electron_mass_mₑ": 1.0, "electron_masses_by_direction_mₑ": {"at 3° from c": 0.45, "at 3° from the normal to the bc plane": 1.3, "along b": "over 50"}, "electron_mass_within_layers_mₑ": 2.6, "electron_density_of_states_mass_mₑ": 2.4, "effective_density_of_conduction_states_at_300_K_per_cm3": 9.3e+19, "conduction_bottom_at": "zone-boundary point k = (0, 1, 0)", "distance_to_the_next_conduction_band_eV": 1.23, "hole_mass_mₑ": 2.7, "hole_masses_by_direction_mₑ": {"along c": 0.91, "normal to the bc plane": "over 50", "along b": "over 50"}, "hole_mass_within_layers_mₑ": "over 50", "hole_density_of_states_mass_mₑ": 7.5, "effective_density_of_valence_states_at_300_K_per_cm3": 5.2e+20, "valence_top_at": "Γ", "distance_to_the_next_valence_band_eV": 0.7}, "ground_state": {"method": "r²SCAN+rVV10", "program": "dft", "energy_above_hull_meV_per_atom": 178, "magnetic_order": "none"}, "notes_on_the_results": {"notes": ["Electrons, whose edge lies at the zone-boundary point k = (0, 1, 0): 0.45 mₑ at 3° from c, 1.33 at 3° from the normal to the bc plane and 870 along b, with a harmonic mean of 1.01. Within the layers the mass runs from 1.32 mₑ along a to 870 along b, with a harmonic mean of 2.63, or 2.57 with the heavier counted as 50. Their density-of-states mass, with all bands and valleys, is 2.40 mₑ. At the edge's own wavevector, the next band lies 1.31 eV higher. Among the states within 0.1 eV of the edge, that vertical distance falls to about 1.23 eV.", "The valence band comes within 0.02 eV of its top at the zone-boundary point k = (0, 1, 0) too.", "Holes, whose edge lies at Γ: 0.91 mₑ along c, 1600 normal to the bc plane and 26000 along b, with a harmonic mean of 2.72. Within the layers the mass runs from 57 mₑ along a to 26000 along b, with a harmonic mean of 110. Their band comes within 0.02 eV of that edge at the zone-boundary point k = (0, 1, 0), where the gap counts as direct. Their density-of-states mass, with all bands and valleys, is 7.51 mₑ. At the edge's own wavevector, the next band lies 0.78 eV lower. Among the states within 0.1 eV of the edge, that vertical distance falls to about 0.70 eV.", "The gap of these bands, 2.12 eV, is well under HSE06's with spin–orbit coupling, 3.76, but HSE06 can overstate the gaps of such compounds, so either may be the nearer."]}, "run_times": {"this_property": ["r²SCAN+rVV10 single point with band energies, 5 runs (50 atoms, 24 k-points): from 13 s (bands at 33 k-points) to 50 s (bands at 320 k-points) on 16 vCPUs (AMD EPYC), summing to 3.1 min.", "BoltzTraP2, band interpolation and Boltzmann transport (50 atoms, 2 bands, 460 irreducible k-points): 6 s on 4 vCPUs (AMD EPYC).", "Together these used 50 vCPU-minutes."]}}